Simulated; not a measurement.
{"formula": "La4CoBi", "space_group": "C2/c", "property": "relaxed structure and formation energy", "method": {"name": "r²SCAN", "program": "our DFT code", "known_error": "On alloys and other crystals with few anions or none in our tests, it missed measured formation enthalpies by 0.05 eV per atom and volumes by 1.5% on average. Its competing phases and elements may have used any of our builds. Put on one zero, their energies agreed within 0.13 meV per atom in nine of ten, but about one magnetic run in fifty ended in another state."}, "notes": ["A learned potential took the relaxation's first steps, and DFT finished it. No distortion of lower symmetry was looked for, except any that an order of spins or orbitals brings, so the crystal may be unstable against one.", "The values with spin–orbit coupling rest on a further run, with no atom moved. All the others leave it out. In our tests on six compounds, our DFT code and VASP differed by 0.01 eV per atom on average in the coupling's effect on the formation energy.", "The hull is built from a list of measured and predicted phases of these elements, in the same method. Most of those were relaxed by a learned potential and then loosely by DFT, which in a few left the potential's cell as it was.", "In our tests the cohesive energies of 22 transition metals missed by 0.4 eV per atom on average, and a compound carries its elements' errors in proportion.", "Without spin–orbit coupling, which lowers free atoms of Tl, Pb, Bi and Po, the cohesive energy is too high.", "The states at the Fermi level are averaged over about 0.1 eV.", "A label such as La1 counts that element's sites, in the structure's order.", "The formation energy is relative to double hcp La, ferromagnetic fcc Co (lower in r²SCAN than its usual form) and rhombohedral Bi.", "Our list of phases has no other structure of this formula, so none was compared.", "r²SCAN puts the magnetic metals Cr, Fe and Co too low in energy beside many of their compounds, so one that has been made can seem unstable, most of all where that element is among its competing phases. In our tests, the formation energies of CoSb, Co₂P, Zr₂Co, HfCo₂, FeGe, FeSi and Cr₃Si lay about 0.1 to 0.2 eV per atom above measured ones, but those of Pt's alloys with Cr or Fe (CrPt₃, FePt, FePt₃ and Fe₃Pt) lay about as far below."], "values": {"formation_energy_eV_per_atom": -0.402, "energy_above_hull_meV_per_atom": 96, "cohesive_energy_eV_per_atom": 4.19, "band_gap_eV": 0.0, "states_at_fermi_level_per_eV_per_atom": 0.72, "unenhanced_sommerfeld_coefficient_mJ_per_K2_per_mol_of_atoms": 1.7, "density_g_per_cm3": 7.24, "volume_Å3_per_atom": 31.5, "magnetic_order": "none", "formation_energy_with_spin_orbit_eV_per_atom": -0.391, "band_gap_with_spin_orbit_eV": 0.0, "states_at_fermi_level_with_spin_orbit_per_eV_per_atom": 0.72, "dimensions_of_bonding": 3, "is_polar": false, "nearest_neighbours_Å": {"La–Co": 2.48, "La–Bi": 3.47}, "neighbours": {"La1": "1 Co at 2.48 Å, 5 La at 3.46 to 3.82 Å and 3 Bi (1 at 3.47, 1 at 3.54 and 1 at 3.57 Å)", "La2": "2 Co at 2.88 and 2.97 Å (125° apart), 9 La at 3.46 to 4.24 Å and 2 Bi at 3.53 and 3.66 Å", "Co": "6 La (2 at 2.48, 2 at 2.88 and 2 at 2.97 Å, the nearest two 180° apart) [octahedron, uneven bonds, angles 79 to 101°]", "Bi": "10 La at 3.47 to 3.66 Å"}, "lowest_mixture_of_other_formulas": [{"formula": "La5CoBi2", "space_group": "Pbam", "share_of_atoms": 0.444, "formation_energy_eV_per_atom": -0.719, "structure_is_from": "Alexandria"}, {"formula": "La4Co", "space_group": "I4_1/amd", "share_of_atoms": 0.278, "formation_energy_eV_per_atom": -0.05, "structure_is_from": "Alexandria"}, {"formula": "La3CoBi", "space_group": "Pnma", "share_of_atoms": 0.278, "formation_energy_eV_per_atom": -0.593, "structure_is_by_analogy": true}], "energy_above_that_mixture_meV_per_atom": 96}, "structure": {"cell": {"a": 15.307, "b": 6.186, "c": 8.322, "beta": 106.36}, "sites": [["La", "8f", 0.0871, 0.1463, 0.9379], ["La", "8f", 0.1813, 0.3879, 0.6452], ["Co", "4c", 0.25, 0.25, 0], ["Bi", "4e", 0, 0.3509, 0.25]], "relaxed_in": "r²SCAN", "before_relaxation": {"source": "a calculated one from the Alexandria database", "space_group": "C2/c", "cell": {"a": 15.891, "b": 6.243, "c": 7.979, "beta": 106.57}, "sites": [["La", "8f", 0.0863, 0.1257, 0.9401], ["La", "8f", 0.1813, 0.4026, 0.6425], ["Co", "4c", 0.25, 0.25, 0], ["Bi", "4e", 0, 0.3679, 0.25]]}}, "notes_on_the_results": {"notes": ["No lower state came from starting with parallel or opposed spins."]}, "run_times": {"relaxation_and_ground_state": ["The learned potential PET-OMat, first guess at the structure, which DFT may not use (12 atoms): 10 s on 4 vCPUs (AMD EPYC).", "Our DFT code, r²SCAN single point, 3 runs (12 atoms): from 37 s (96 k-points, light settings) to 92 s (30 k-points, spin-polarised) on 4 vCPUs (Intel Xeon), summing to 2.9 min.", "Our DFT code, r²SCAN single point, 9 runs: from 28 s (12 atoms, 96 k-points, spin-polarised, light settings) to 2.6 min (24 atoms, 60 k-points, spin-polarised, light settings) on 16 vCPUs (Intel Xeon), summing to 8.8 min.", "Our DFT code, r²SCAN relaxation (12 atoms, 96 k-points, 7 steps): 15 s on 16 vCPUs (AMD EPYC).", "Our DFT code, r²SCAN single point with band energies (12 atoms, 135 k-points, bands at 196 k-points): 52 s on 16 vCPUs (Intel Xeon).", "Our DFT code, r²SCAN single point with density of states (12 atoms, 50 k-points, 400-point k-mesh for the density of states): 23 s on 16 vCPUs (Intel Xeon).", "Our DFT code, r²SCAN+SOC single point with density of states (12 atoms, 50 k-points, 400-point k-mesh for the density of states): 1.8 min on 16 vCPUs (Intel Xeon).", "Together these used 3.4 vCPU-hours."]}}